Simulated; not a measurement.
{"formula": "Y2ZrIn", "space_group": "P4/mmm", "property": "Bader charges", "method": {"name": "r²SCAN, with Bader's analysis of the density", "program": "our DFT code", "known_error": "In our tests on over 100 crystals, our DFT code's and VASP's mean charges of an element differed by 0.01 e in the median, and by about 0.3 e at most, in perchlorates, where our DFT code's match a calculation with all the electrons."}, "notes": ["A Bader charge is not an oxidation state: in a salt it's usually smaller, and in an alloy it also counts how the atoms share the space.", "Our own script averages the atoms' charges, and gives any maximum of the density on a bond between two like atoms of a non-metal or metalloid to those atoms.", "Electrons between the atoms, as in an electride, count as an atom's unless the density has a maximum there."], "caution": "The crystal's structure or ground state is in some doubt; see the notes after the results.", "structure": {"cell": {"a": 3.592, "c": 8.547}, "sites": [["Y", "2g", 0, 0, 0.26], ["Zr", "1c", 0.5, 0.5, 0], ["In", "1d", 0.5, 0.5, 0.5]], "relaxed_in": "r²SCAN", "starting_structure": "a calculated one from the Alexandria database"}, "values": {"mean_charges_e": {"Y": 1.23, "Zr": -1.02, "In": -1.44}, "mean_basin_volumes_Å3": {"Y": 19.6, "Zr": 36.1, "In": 35.0}}, "ground_state": {"method": "r²SCAN", "program": "our DFT code", "energy_above_hull_meV_per_atom": 128, "magnetic_order": "antiferromagnetic"}, "notes_on_the_results": {"notes": ["The remaining notes are on the crystal's structure and ground state.", "Only some starts reach its moments, and DFT often gives such a metal moments that the real one lacks, so this one's may not be real."]}, "run_times": {"this_property": ["Our DFT code, r²SCAN single point with Bader charges (8 atoms, 392 k-points, spin-polarised): 30 s on 4 vCPUs (AMD EPYC)."]}}